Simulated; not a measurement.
{"formula": "LiAlSi2O6·H2O", "space_group": "P1", "property": "spin–orbit splittings at the band edges", "method": {"name": "r²SCAN with spin–orbit coupling", "program": "dft", "known_error": "In our tests on 11 semiconductors with no atom heavier than tellurium, r²SCAN's split-off energies were typically 5% under the measured ones (in Carrier and Wei, arXiv:cond-mat/0403409), while its gaps are usually too narrow, and its spin splittings have had only one test against measurement (Sakano et al., arXiv:1205.3005)."}, "notes": ["The bands, and so the gap, were made self-consistent with spin–orbit coupling, with no atom moved.", "Coordinates of k are in the reciprocal axes of the conventional cell.", "The remaining notes are on the crystal's structure and ground state.", "The gap in r²SCAN is typically 20 to 30% too narrow, by our tests."], "caution": "The crystal's structure or ground state is in some doubt; see the notes after the results.", "values": {"r²SCAN_gap_without_the_coupling_eV": 5.65, "r²SCAN_gap_with_the_coupling_eV": 5.65, "valence_top_at": "zone-boundary point k = (0, 0.5, −0.5)", "conduction_bottom_at": "Γ", "valence_spin_splitting_meV": 0, "valence_spin_splitting_coefficient_α_eV_Å": "under 0.05", "conduction_spin_splitting_meV": 0, "conduction_spin_splitting_coefficient_α_eV_Å": "under 0.05"}, "structure": {"cell": {"a": 4.932, "b": 7.627, "c": 8.593, "alpha": 114.5, "beta": 90.02, "gamma": 90.13}, "sites": [["Li", "1a", 0, 0, 0], ["Li", "1a", 0.4977, 0.7185, 0.386], ["Al", "1a", 0.0086, 0.9348, 0.3195], ["Al", "1a", 0.496, 0.9648, 0.7994], ["H", "1a", 0.2962, 0.3791, 0.217], ["H", "1a", 0.4366, 0.3867, 0.379], ["H", "1a", 0.7936, 0.3356, 0.1704], ["H", "1a", 0.9391, 0.33, 0.0103], ["Si", "1a", 0.4286, 0.3851, 0.8073], ["Si", "1a", 0.5089, 0.8082, 0.0793], ["Si", "1a", 0.9305, 0.3687, 0.5957], ["Si", "1a", 0.9962, 0.7742, 0.5921], ["O", "1a", 0.0319, 0.1793, 0.4408], ["O", "1a", 0.1127, 0.4141, 0.7668], ["O", "1a", 0.3173, 0.8252, 0.6113], ["O", "1a", 0.3307, 0.8384, 0.2468], ["O", "1a", 0.3727, 0.9137, 0.9687], ["O", "1a", 0.457, 0.43, 0.2885], ["O", "1a", 0.4536, 0.2076, 0.858], ["O", "1a", 0.5337, 0.5772, 0.9658], ["O", "1a", 0.612, 0.3544, 0.64], ["O", "1a", 0.8112, 0.8936, 0.1378], ["O", "1a", 0.8403, 0.9011, 0.7698], ["O", "1a", 0.869, 0.8131, 0.4351], ["O", "1a", 0.9568, 0.2873, 0.1012], ["O", "1a", 0.9549, 0.5461, 0.54]], "relaxed_in": "r²SCAN", "starting_structure": "a measured one from the Crystallography Open Database"}, "ground_state": {"method": "r²SCAN", "program": "dft", "energy_above_hull_meV_per_atom": 2, "magnetic_order": "none"}, "notes_on_the_results": {"notes": ["Without the coupling, neither edge is a threefold level that lies clear of the other bands, so no split-off energy is given.", "Spins at the valence edge: the band's two branches lie within 1 meV of each other. Near the zone-boundary point k = (0, 0.5, −0.5) they have no splitting that is linear in k, or one with a coefficient under 0.05 eV Å. The fit gives about 0.011, which is too small to be resolved here.", "Spins at the conduction edge: the band's two branches lie within 1 meV of each other. Near Γ they have no splitting that is linear in k, or one with a coefficient under 0.05 eV Å.", "The remaining notes are on the crystal's structure and ground state.", "Learned potentials relaxed some other structures of this formula and put them higher, and DFT didn't calculate them, so one may still be lower."]}, "run_times": {"this_property": ["r²SCAN+SOC single point with band energies (26 atoms, 36 k-points, with a search for the band edges over many further k-points): 76 s on 16 vCPUs (AMD EPYC)."]}}